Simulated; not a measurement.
{"formula": "Ba2CaAs2", "space_group": "P2_1/c", "property": "relaxed structure and formation energy", "method": {"name": "r²SCAN+rVV10", "program": "dft", "known_error": "On compounds with a large volume per atom in our tests, it missed measured formation enthalpies by 0.06 eV per atom and volumes by 1.7% on average. Its competing phases and elements may have used any of our builds. Put on one zero, their energies agreed within 0.13 meV per atom in nine of ten, but about one magnetic run in fifty ended in another state."}, "notes": ["A learned potential took the relaxation's first steps, and DFT finished it. No distortion of lower symmetry was looked for, except any that an order of spins or orbitals brings, so the crystal may be unstable against one.", "The hull is built from a list of measured and predicted phases of these elements, in the same method. Most of those were relaxed by a learned potential and then loosely by DFT, which in a few left the potential's cell as it was.", "A label such as Ba1 counts that element's sites, in the structure's order.", "The formation energy is relative to bcc Ba, fcc Ca and grey As.", "The gap in r²SCAN+rVV10 is typically 20 to 30% too narrow, by our tests."], "structure": {"cell": {"a": 10.068, "b": 8.456, "c": 8.332, "beta": 97.47}, "sites": [["Ba", "4e", 0.0739, 0.2269, 0.0325], ["Ba", "4e", 0.3236, 0.6628, 0.9488], ["Ca", "4e", 0.376, 0.0947, 0.8499], ["As", "4e", 0.127, 0.563, 0.2397], ["As", "4e", 0.4034, 0.1077, 0.2012]], "relaxed_in": "r²SCAN+rVV10", "before_relaxation": {"source": "a calculated one from the Alexandria database", "space_group": "P2_1/c", "cell": {"a": 10.193, "b": 8.569, "c": 8.428, "beta": 97.71}, "sites": [["Ba", "4e", 0.0734, 0.2281, 0.0348], ["Ba", "4e", 0.3247, 0.6591, 0.9447], ["Ca", "4e", 0.3761, 0.0925, 0.8507], ["As", "4e", 0.1272, 0.5639, 0.2398], ["As", "4e", 0.4063, 0.1122, 0.2008]]}}, "values": {"formation_energy_eV_per_atom": -1.38, "energy_above_hull_meV_per_atom": 4, "cohesive_energy_eV_per_atom": 3.94, "band_gap_eV": 1.74, "gap_is_direct": false, "least_direct_gap_eV": 1.75, "density_g_per_cm3": 4.39, "volume_Å3_per_atom": 35.17, "magnetic_order": "none", "dimensions_of_bonding": 3, "is_polar": false, "nearest_neighbours_Å": {"Ca–As": 2.84, "Ba–As": 3.25}, "neighbours": {"Ba1": "5 As at 3.26 to 3.58 Å [BaAs₅ square pyramid]", "Ba2": "5 As at 3.25 to 3.77 Å [distorted BaAs₅ square pyramid; 1 more As at 4.33 Å]", "Ca": "4 As (1 at 2.84, 2 at 2.88 and 1 at 2.91 Å) [CaAs₄ tetrahedron, angles 101 to 114°]", "As1": "1 Ca at 2.88 Å and 6 Ba at 3.26 to 3.55 Å", "As2": "3 Ca (1 at 2.84, 1 at 2.88 and 1 at 2.91 Å) and 4 Ba at 3.25 to 3.77 Å"}, "shortest_distances_of_other_pairs_Å": {"Ca–Ca": 3.66, "Ba–Ca": 3.74}, "lowest_mixture_of_other_formulas": [{"formula": "Ba3As2", "space_group": "I-42d", "share_of_atoms": 0.5, "formation_energy_eV_per_atom": -1.353, "structure_is_by_analogy": true}, {"formula": "BaCa2As2", "space_group": "P-3m1", "share_of_atoms": 0.5, "formation_energy_eV_per_atom": -1.415, "structure_is_by_analogy": true}], "energy_above_that_mixture_meV_per_atom": 4}, "notes_on_the_results": {"notes": ["Through its 5 As, Ba1 shares edges with 5 Ba and 2 Ca, and corners with 13 Ba (Ba–As–Ba 85 to 154°) and 3 Ca. Through its 5 As, Ba2 shares edges with 4 Ba and 4 Ca, and corners with 11 Ba (Ba–As–Ba 85 to 154°) and 3 Ca. Through its 4 As, Ca shares edges with 6 Ba and 1 Ca, and corners with 6 Ba and 4 Ca (Ca–As–Ca 118 to 136°).", "Learned potentials relaxed some other structures of this formula and put them higher, and DFT didn't calculate them. The nearest is in space group P-3m1, and is estimated to lie about 130 meV per atom higher.", "The relaxed crystal is itself among the listed phases, one from Alexandria.", "No moments survive from a start with parallel spins.", "The band gap is indirect, from Γ to a point near k = (0, 0.2, 0). At their nearest, the two edges' k-points lie 0.15 Å⁻¹ apart. The least direct gap lies at a point near k = (0, 0.12, 0). Here k is in the reciprocal axes of the conventional cell."]}, "run_times": {"relaxation_and_ground_state": ["The learned potential PET-MAD, first guess at the structure, which DFT may not use (20 atoms): 10 s on 4 vCPUs (Intel Xeon).", "r²SCAN+rVV10 single point (20 atoms, 18 k-points, spin-polarised): 14 s on 16 vCPUs (AMD EPYC).", "r²SCAN+rVV10 relaxation, 2 runs (20 atoms): 23 s (18 k-points, 7 steps) and 23 s (60 k-points, 2 steps) on 16 vCPUs (AMD EPYC).", "r²SCAN+rVV10 single point with band energies, 3 runs (20 atoms, 18 k-points): from 12 s (bands at 14 k-points) to 21 s (bands at 44 k-points) on 16 vCPUs (AMD EPYC), summing to 45 s.", "Together these used 29 vCPU-minutes."]}}